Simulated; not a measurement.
{"formula": "Ca3(AsO4)2", "space_group": "R-3m", "property": "large polarons", "method": {"name": "r²SCAN, by Fröhlich's model and Feynman's solution of it, from the band masses, the Born charges and the vibrations at Γ", "program": "dft", "known_error": "In our tests on six simple semiconductors and halides, the electrons' coupling lay within 20% of the value that follows from measurements in five (listed by Devreese, arXiv:cond-mat/0004497) and was half of it in CuCl (whose measured phonon we took from memory), and holes, edges of d or f bands and compounds of Pb, Bi or Po weren't tested."}, "notes": ["Spin–orbit coupling is left out. Where an edge is made of the levels of As, other than s levels, it can change that carrier's mass severalfold, and the other values change with the mass.", "Masses are in electron masses, at the polar phonons' energy from each band edge, and α is the Fröhlich coupling. The model leaves out short-range forces, which can trap a carrier whatever its α.", "The remaining notes are on the crystal's structure and ground state.", "The gap in r²SCAN is typically 20 to 30% too narrow, by our tests."], "caution": "Some of these results are doubtful; see the notes after them.", "structure": {"cell": {"a": 5.479, "c": 18.813}, "sites": [["Ca", "3a", 0, 0, 0], ["Ca", "6c", 0, 0, 0.1986], ["As", "6c", 0, 0, 0.4044], ["O", "6c", 0, 0, 0.3158], ["O", "18h", 0.1649, 0.8351, 0.1003]], "relaxed_in": "r²SCAN", "starting_structure": "a guess, made by putting other elements into another crystal's structure, and relaxing or resizing it with learned potentials"}, "values": {"electron_frohlich_coupling": null, "electron_polaron_binding_meV": null, "electron_polaron_mass_m_e": null, "hole_frohlich_coupling": null, "hole_polaron_binding_meV": null, "hole_polaron_mass_m_e": null, "mean_longitudinal_polar_phonon_meV": null}, "ground_state": {"method": "r²SCAN", "program": "dft", "energy_above_hull_meV_per_atom": 24, "magnetic_order": "none"}, "notes_on_the_results": {"notes": ["A vibration at Γ is imaginary, at 108i cm⁻¹, so the crystal would distort. That vibration's kinetic energy is 100% O.", "ε∞ is 3.23. What follows is for the undistorted crystal, and leaves out any vibration that stays imaginary with the long wave's own field. By the others, 1/ε∞ − 1/ε₀, as a mean over directions, is 0.297. The longitudinal polar modes that screen most lie between 19 and 114 meV. One mean stands for them only roughly. Of all this, only ε∞ counts as a value.", "Electrons, at Γ: the conductivity mass is 0.45, and α uses ⟨√m⟩² = 0.45. Summed over the polar modes, α is 3.74, and with a mean phonon of 43 meV the length √(ħ/2mω) is 14.1 Å. The polaron is bound by 169 meV, and its mass is 1.0. None of these numbers for the electrons counts as a value, since the crystal would distort.", "Holes, at Γ: the conductivity mass is 2.4, and α uses ⟨√m⟩² = 3.2. Summed over the polar modes, α is 9.91, and with a mean phonon of 42 meV the length √(ħ/2mω) is 5.3 Å. The polaron is bound by 564 meV, and its mass is 770. With the band's anisotropy, the coupling is taken to add to the polaron's mass as α = 12.37 would in a round band. By direction and band, the masses run from about 1.7 to 22 or more, so one mass stands for them only roughly. The polaron's binding and mass are unsure, since so strongly coupled a carrier may well trap itself and hop, which a large polaron's model doesn't describe. None of these numbers for the holes counts as a value, since the crystal would distort.", "The remaining notes are on the crystal's structure and ground state.", "The crystal lies 24 meV per atom above another structure of this formula, one from the Materials Project in space group R3."]}, "run_times": {"this_property": ["r²SCAN DFPT Γ-point phonons, permittivity and Born charges with their ground state (13 atoms, 108 k-points, further k-points of its own for the field's response): 28 s on 16 vCPUs (Intel Xeon).", "r²SCAN single point with band energies (13 atoms, 108 k-points, bands at 56 k-points): 15 s on 4 vCPUs (Intel Xeon).", "Together these used 8.5 vCPU-minutes."]}}